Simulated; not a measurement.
{"formula": "Rb4Sb2S5", "space_group": "Cm", "property": "relaxed structure and formation energy", "method": {"name": "r²SCAN+rVV10", "program": "dft", "known_error": "On compounds with a large volume per atom in our tests, it missed measured formation enthalpies by 0.06 eV per atom and volumes by 1.7% on average. Its competing phases and elements may have used any of our builds. Put on one zero, their energies agreed within 0.13 meV per atom in nine of ten, but about one magnetic run in fifty ended in another state."}, "notes": ["A learned potential took the relaxation's first steps, and DFT finished it. No distortion of lower symmetry was looked for, except any that an order of spins or orbitals brings, so the crystal may be unstable against one.", "The values with spin–orbit coupling rest on a further run, with no atom moved. All the others leave it out.", "The hull is built from a list of measured and predicted phases of these elements, in the same method. Most of those were relaxed by a learned potential and then loosely by DFT, which in a few left the potential's cell as it was.", "A label such as Rb1 counts that element's sites, in the structure's order.", "The formation energy is relative to bcc Rb, rhombohedral Sb and orthorhombic S₈.", "Our list of phases has no other structure of this formula, so none was compared.", "The gap in r²SCAN+rVV10 is typically 20 to 30% too narrow, by our tests."], "values": {"formation_energy_eV_per_atom": -1.028, "energy_above_hull_meV_per_atom": 31, "cohesive_energy_eV_per_atom": 3.24, "band_gap_eV": 2.46, "gap_is_direct": false, "least_direct_gap_eV": 2.54, "density_g_per_cm3": 3.33, "volume_Å3_per_atom": 33.76, "magnetic_order": "none", "formation_energy_with_spin_orbit_eV_per_atom": -1.025, "band_gap_with_spin_orbit_eV": 2.43, "least_direct_gap_with_spin_orbit_eV": 2.51, "dimensions_of_bonding": 3, "is_polar": true, "nearest_neighbours_Å": {"Sb–S": 2.39, "Rb–S": 3.24}, "neighbours": {"Rb1": "5 S (2 at 3.34, 1 at 3.40 and 2 at 3.42 Å) [distorted RbS₅ square pyramid]", "Rb2 and Rb3": "6 S at 3.30 to 3.69 Å [distorted RbS₆ trigonal prism]", "Rb4": "7 S at 3.24 to 3.58 Å", "Sb1 and Sb2": "3 S at 2.39 to 2.51 Å [SbS₃ trigonal pyramid]", "S1": "2 Sb at 2.48 and 2.51 Å (105° apart) and 2 Rb at 3.24 and 3.40 Å", "S2": "1 Sb at 2.39 Å and 5 Rb at 3.30 to 3.58 Å", "S3": "1 Sb at 2.40 Å and 6 Rb at 3.28 to 3.69 Å"}, "shortest_distances_of_other_pairs_Å": {"Rb–Rb": 3.64, "Rb–Sb": 3.67, "Sb–Sb": 3.97}, "lowest_mixture_of_other_formulas": [{"formula": "Rb3SbS3", "space_group": "P2_13", "share_of_atoms": 0.636, "formation_energy_eV_per_atom": -1.165, "structure_is_from": "the Materials Project"}, {"formula": "RbSbS2", "space_group": "P-1", "share_of_atoms": 0.364, "formation_energy_eV_per_atom": -0.873, "structure_is_from": "the Materials Project"}], "energy_above_that_mixture_meV_per_atom": 31}, "structure": {"cell": {"a": 10.532, "b": 7.873, "c": 9.321, "beta": 106.07}, "sites": [["Rb", "2a", 0, 0, 0], ["Rb", "2a", 0.0899, 0, 0.5695], ["Rb", "2a", 0.3407, 0, 0.3554], ["Rb", "2a", 0.6614, 0, 0.6332], ["Sb", "2a", 0.4264, 0, 0.8785], ["Sb", "2a", 0.7122, 0, 0.2592], ["S", "2a", 0.6732, 0, 0.9842], ["S", "4b", 0.0782, 0.2651, 0.2904], ["S", "4b", 0.4069, 0.2281, 0.7034]], "relaxed_in": "r²SCAN+rVV10", "before_relaxation": {"source": "a calculated one from the Alexandria database", "space_group": "Cm", "cell": {"a": 11.027, "b": 8.016, "c": 9.566, "beta": 105.21}, "sites": [["Rb", "2a", 0, 0, 0], ["Rb", "2a", 0.1049, 0, 0.5638], ["Rb", "2a", 0.3608, 0, 0.3491], ["Rb", "2a", 0.6851, 0, 0.631], ["Sb", "2a", 0.4429, 0, 0.8642], ["Sb", "2a", 0.7192, 0, 0.2447], ["S", "2a", 0.6791, 0, 0.9743], ["S", "4b", 0.0975, 0.265, 0.2883], ["S", "4b", 0.4277, 0.229, 0.6966]]}}, "notes_on_the_results": {"notes": ["Through its 3 S, each Sb shares a corner with 1 Sb (Sb–S–Sb 105°). That count leaves out Rb.", "No moments survive from a start with parallel spins.", "The band gap is indirect, from the zone-boundary point k = (1, 0, −0.5) to the zone-boundary point k = (1, 0, 0). The least direct gap lies at the zone-boundary point k = (1, 0, 0). Here k is in the reciprocal axes of the conventional cell."]}, "run_times": {"relaxation_and_ground_state": ["The learned potential PET-MAD, first guess at the structure, which DFT may not use (11 atoms): 15 s on 4 vCPUs (Intel Xeon).", "r²SCAN+rVV10 single point, 3 runs (11 atoms): from 7 s (18 k-points) to 25 s (128 k-points) on 4 vCPUs, summing to 47 s.", "r²SCAN+rVV10 relaxation (11 atoms, 30 k-points, 7 steps): 19 s on 4 vCPUs (AMD EPYC 9R45).", "r²SCAN+rVV10 single point with band energies, 2 runs (11 atoms, 30 k-points): 35 s (bands at 21 k-points) and 56 s (bands at 66 k-points) on 4 vCPUs (Intel Xeon Platinum 8259CL).", "r²SCAN+rVV10+SOC single point with band energies (11 atoms, 18 k-points, bands at 12 k-points): 31 s on 4 vCPUs (Intel Xeon Platinum 8488C).", "Together these used 14 vCPU-minutes."]}}